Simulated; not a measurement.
{"formula": "Rb3Y(BO3)2", "space_group": "P-3m1", "property": "Bader charges", "method": {"name": "r²SCAN, with Bader's analysis of the density", "program": "our DFT code", "known_error": "In our tests on over 100 crystals, our DFT code's and VASP's mean charges of an element differed by 0.01 e in the median, and by about 0.3 e at most, in perchlorates, where our DFT code's match a calculation with all the electrons."}, "notes": ["A Bader charge is not an oxidation state: in a salt it's usually smaller, and in an alloy it also counts how the atoms share the space.", "Our own script averages the atoms' charges, and gives any maximum of the density on a bond between two like atoms of a non-metal or metalloid to those atoms.", "The remaining notes are on the crystal's structure and ground state.", "The gap in r²SCAN is typically 20 to 30% too narrow, by our tests."], "structure": {"cell": {"a": 5.609, "c": 7.076}, "sites": [["Rb", "1a", 0, 0, 0], ["Rb", "2d", "1/3", "2/3", 0.2446], ["Y", "1b", 0, 0, 0.5], ["B", "2d", "1/3", "2/3", 0.6885], ["O", "6i", 0.1905, 0.8095, 0.6888]], "relaxed_in": "r²SCAN", "starting_structure": "a calculated one from the Alexandria database"}, "values": {"mean_charges_e": {"Rb": 0.84, "Y": 2.29, "B": 2.39, "O": -1.6}, "mean_basin_volumes_Å3": {"Rb": 25.1, "Y": 12.5, "B": 1.7, "O": 16.8}}, "ground_state": {"method": "r²SCAN", "program": "our DFT code", "energy_above_hull_meV_per_atom": 0, "magnetic_order": "none"}, "run_times": {"this_property": ["Our DFT code, r²SCAN single point with Bader charges (12 atoms, 243 k-points): 25 s on 4 vCPUs (Intel Xeon)."]}}